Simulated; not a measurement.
{"formula": "RaCrP2O7", "space_group": "P-1", "property": "refractive index and optical absorption", "method": {"name": "r²SCAN+U by independent particles, moved to HSE06's gap, without excitons, local fields, phonons or spin–orbit coupling", "program": "dft", "known_error": "We have no test on magnets, and in our tests on 54 other crystals with direct gaps over 1.2 eV, it missed the refractive index measured below the gap by 3% on average."}, "notes": ["In a magnet one shift for all transitions is crude, and those within an ion's own shell, which colour many such crystals, are missing.", "The onsets share the error of HSE06's gap. In our tests on 44 magnetic insulators of 3d metals, HSE06 missed the measured gap, mostly an edge of absorption, by 0.7 eV on average, and was usually too wide.", "The remaining notes are on the crystal's structure and ground state.", "Nearly all the compounds of Ra from which the hull is built are copies of like elements' compounds, so a missing competing phase is likelier than usual.", "In our tests on oxides, the gap in r²SCAN with a U missed measured ones by 0.5 eV on average, and was about as often too wide as too narrow.", "r²SCAN+U can choose the wrong magnetic order, or give one to a crystal that really has none."], "values": {"refractive_index_at_long_wavelengths": 1.66, "electronic_permittivity": 2.77, "refractive_index_at_589_nm": 1.68, "refractive_index_at_589_nm_by_polarisation": {"at 10° from b": 1.67, "at 17° from c": 1.68, "at 16° from a": 1.69}, "birefringence_at_long_wavelengths": 0.02, "birefringence_at_589_nm": 0.021, "abbe_number": 76, "onset_of_direct_absorption_at_1_per_μm_eV": 4.78, "onset_above_band_gap_eV": 0.09, "onset_of_direct_absorption_at_10_per_μm_eV": 7.68, "direct_absorption_at_589_nm_per_μm": 0, "efficiency_of_an_ideal_solar_cell_0.5_μm_thick_by_direct_absorption_percent": 0.0}, "structure": {"cell": {"a": 5.379, "b": 7.496, "c": 7.758, "alpha": 103.33, "beta": 90.35, "gamma": 93.69}, "sites": [["Ra", "2i", 0.2201, 0.2721, 0.4262], ["Cr", "2i", 0.2038, 0.1453, 0.9003], ["P", "2i", 0.2778, 0.6853, 0.9042], ["P", "2i", 0.2869, 0.7635, 0.2823], ["O", "2i", 0.0725, 0.8221, 0.9136], ["O", "2i", 0.0639, 0.8841, 0.2954], ["O", "2i", 0.2333, 0.5183, 0.7576], ["O", "2i", 0.2645, 0.6217, 0.091], ["O", "2i", 0.2773, 0.6529, 0.4219], ["O", "2i", 0.4673, 0.1201, 0.71], ["O", "2i", 0.4651, 0.2149, 0.0967]], "relaxed_in": "r²SCAN+U (U = 1 eV on Cr)", "starting_structure": "a guess, made by putting other elements into another crystal's structure, with its cell estimated from like compounds, by learned potentials and a fit to DFT's volumes"}, "ground_state": {"method": "r²SCAN+U", "program": "dft", "energy_above_hull_meV_per_atom": 0, "magnetic_order": "antiferromagnetic"}, "notes_on_the_results": {"notes": ["Every transition is moved up by 1.81 eV, which makes the least direct gap 4.75 eV, as in HSE06. The band gap in HSE06 is 4.69 eV, and without phonons nothing is absorbed between the two.", "The transition across r²SCAN+U's least direct gap is forbidden or nearly so: its Kane energy 2|p|²/m is under 0.01 eV. No transition at that point up to 3.0 eV higher has a mean Kane energy of 1 eV.", "Some polarisation reaches 1 per μm at 4.75 eV, and each has done so by 6.57 eV. But they don't all reach it at once until 7.11 eV.", "Up to 12 eV, the mean ε₂, smoothed by 0.1 eV, has peaks of 0.71 at 8.0 eV and 0.93 at 8.6 eV."]}, "run_times": {"this_property": ["HSE06 single point with band energies (44 atoms, 8 k-points, bands at 1 k-point, spin-polarised): 67 s on 32 vCPUs (Intel Xeon).", "r²SCAN+U single point with independent-particle optics, 2 runs (44 atoms, 72 k-points, spin-polarised): 5.5 min (1 k-point for the optics, 109 empty bands) and 51 min (170 empty bands, k·p interpolation between the k-points) on 16 vCPUs (Intel Xeon).", "Together these used 16 vCPU-hours."]}}